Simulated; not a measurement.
{"formula": "Ti2InC", "space_group": "P6_3/mmc", "property": "relaxed structure and ground state", "method": {"name": "r²SCAN", "program": "VASP 6.6.1", "in_general": "The crystal is relaxed with density functional theory in VASP, a plane-wave PAW code, using r²SCAN, a meta-GGA functional, with spin. DFT starts from a learned potential's guess (PET-MAD or PET-OMat) where that lies near the starting structure, and from the starting structure too where the guess goes far. A few collinear magnetic orders are tried wherever a moment survives, and the relaxation keeps the starting symmetry unless such an order lowers it. All this is at 0 K, for perfectly ordered crystals, without zero-point energy, spin–orbit coupling, a Hubbard U or long-range dispersion forces. VASP gives the energies, forces and stresses, and our own optimiser moves the atoms and the cell, with the stress corrected for the finite cutoff."}, "values": {"volume_Å3_per_atom": 15.01, "density_g_per_cm3": 6.15, "formation_energy_eV_per_atom": -0.796, "cohesive_energy_eV_per_atom": 5.63, "band_gap_eV": 0.0, "magnetic_order": "none"}, "structure": {"cell": {"a": 3.132, "c": 14.141}, "sites": [["Ti", "4f", "1/3", "2/3", 0.5785], ["In", "2c", "1/3", "2/3", 0.25], ["C", "2a", 0, 0, 0]], "relaxed_in": "r²SCAN", "starting_structure": "a calculated one from the Materials Project", "before_relaxation": {"space_group": "P6_3/mmc", "cell": {"a": 3.136, "c": 14.131}, "sites": [["Ti", "4f", "1/3", "2/3", 0.5788], ["In", "2c", "1/3", "2/3", 0.25], ["C", "2a", 0, 0, 0]]}}, "notes_on_the_results": {"notes": ["Relaxed Ti₂InC: space group P6_3/mmc, 8 atoms in the primitive cell, 15.01 Å³ per atom, 6.15 g/cm³", "Neighbours: Ti has 3 C at 2.12 Å, 9 Ti (3 at 2.86 and 6 at 3.13 Å) and 3 In at 3.03 Å. In has 6 Ti at 3.03 Å and 6 In at 3.13 Å [anticuboctahedron]. C has 6 Ti at 2.12 Å [CTi₆ octahedron, angles 85 to 95°].", "Formation energy: −0.796 eV per atom, from ω-Ti (space group P6/mmm, lower in r²SCAN than its usual form), tetragonal In (space group I4/mmm) and graphite (space group P6_3/mmc).", "Magnetism: no moments. No lower state came from starting with parallel spins.", "Band gap (r²SCAN): none, so it is a metal. Its electrons could fill whole bands, but these overlap the next by at least 1.87 eV. The density of states at the Fermi level, averaged over about 0.1 eV, is 0.27 per eV per atom."]}, "run_times": {"this_calculation": ["VASP, r²SCAN single point, 4 runs (8 atoms): from 2.6 min (300 k-points, light settings) to 4.8 min (507 k-points) on 4 vCPUs, summing to 15 min.", "The learned potential PET-OMat, finite-difference Hessian to precondition DFT's relaxation (8 atoms): 9 s on 4 vCPUs (AMD EPYC).", "VASP, r²SCAN relaxation (8 atoms, 300 k-points, 2 steps): 5.3 min on 4 vCPUs (Intel Xeon).", "VASP, r²SCAN single point with band energies (8 atoms, 507 k-points, bands at 114 k-points): 3.4 min on 16 vCPUs (AMD EPYC).", "Together these used 2.3 vCPU-hours."]}}